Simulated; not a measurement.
{"formula": "YZn11Ge", "space_group": "C2/m", "property": "orbital make-up of the electronic states", "method": {"name": "r²SCAN, with Löwdin's projections of the states", "program": "our DFT code", "known_error": "In our tests on 61 crystals, our DFT code and VASP agreed within 0.05 eV on a centre and 1 point on a share nine times in ten, but another choice of orbitals often changes a share by 10 to 60% of itself, and typically moves a centre by 0.1 eV, or by 0.3 for an early metal's d and 0.7 for a metal's p."}, "notes": ["Our DFT code projects the states on free atoms' orbitals, made orthogonal by Löwdin's method, and our own script averages over energy, so counts and shares are approximate.", "A shell's centre is the mean energy of the middle 80% of its filled states, over all its element's atoms, and its marks are the means around their 10% and 90% points. Its count includes its share of the bonds, so a formally empty shell has one too.", "In our tests against measurement (in arXiv:1505.05245 and arXiv:2007.11150), r²SCAN put the d states of Zn and Cd 1.6 to 3.2 eV too high.", "Energies are from the Fermi level, and states are counted down to −17 eV. A shell may have gaps between its marks, so its centre is a mean and needn't be a level. Weight in a distant band can pull a mark far out, and the centre too.", "Densities of states are of both spins, and are converged to about 5%, except beside narrow peaks and in dips. Those at the Fermi level are averaged over about 0.1 eV, so beside a steep edge they take in its tail.", "The d shell of Y is wide enough to take in part of the neighbours' states, so its weight in the filled states and at the Fermi level can be too high."], "caution": "Some of these results are doubtful; see the notes after them.", "values": {"filled_shells": {"Y 4d": {"electrons_per_atom": 3.0, "centre_eV": -2.41, "lower_mark_eV": -7.2, "upper_mark_eV": -0.5}, "Zn 3d": {"electrons_per_atom": 10.0, "centre_eV": -7.98, "lower_mark_eV": -8.7, "upper_mark_eV": -7.4}, "Ge 4s": {"electrons_per_atom": 1.7, "centre_eV": -9.23, "lower_mark_eV": -11.6, "upper_mark_eV": -3.1}, "Ge 4p": {"electrons_per_atom": 3.9, "centre_eV": -4.26, "lower_mark_eV": -8.4, "upper_mark_eV": -1.2}}, "states_at_the_fermi_level_per_eV_per_atom": 0.24, "mean_states_per_eV_per_atom_in_ranges_from_the_fermi_level": {"−1.5 to 0 eV": 0.28, "−0.3 to 0 eV": 0.26, "0 to 0.3 eV": 0.22, "0 to 1.5 eV": 0.27}, "shares_at_the_fermi_level_percent": {"Y 4d": 19, "Ge 4p": 7, "Zn 3d": 2, "Ge 4s": 2, "the rest": 69}, "states_at_the_fermi_level_per_eV_per_atom_of_its_element": {"Y 4d": 0.6, "Zn 3d": 0.007, "Ge 4s": 0.07, "Ge 4p": 0.23}}, "structure": {"cell": {"a": 5.295, "b": 12.409, "c": 6.684, "beta": 112.96}, "sites": [["Y", "2a", 0, 0, 0], ["Zn", "2d", 0, 0.5, 0.5], ["Zn", "4e", 0.25, 0.25, 0], ["Zn", "8j", 0.0992, 0.39, 0.2148], ["Zn", "8j", 0.1988, 0.1805, 0.3537], ["Ge", "2c", 0, 0, 0.5]], "relaxed_in": "r²SCAN", "starting_structure": "a calculated one from the Alexandria database"}, "ground_state": {"method": "r²SCAN", "program": "our DFT code", "energy_above_hull_meV_per_atom": 75, "magnetic_order": "none"}, "notes_on_the_results": {"notes": ["Within 1.5 eV of the Fermi level the density of states, per eV and atom and averaged over about 0.1 eV, is highest (0.38) at the upper end of that range. Within 1.5 eV of the Fermi level it is lowest (0.20) at −0.45 eV.", "The rest of the states lies in shells that aren't named, such as most elements' outer s, or in no orbital, as between the atoms. At the Fermi level it is so large that the named shells are a poor description. Most metals' empty p shells aren't projected on, so their neighbours' counts and shares take in part of that weight."]}, "run_times": {"this_property": ["Our DFT code, r²SCAN single point with density of states (13 atoms, 384 k-points, 2,475-point k-mesh for the density of states): 64 s on 16 vCPUs (Intel Xeon)."]}}